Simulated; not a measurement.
{"formula": "Cd2FeGeO4", "space_group": "P1", "property": "orbital make-up of the electronic states", "method": {"name": "r²SCAN+U (U = 2.5 eV on Fe), with Löwdin's projections of the states", "program": "our DFT code", "known_error": "In our tests on eleven compounds of Cr to Ni, VASP's U, which acts on other orbitals than our DFT code's, gave the d states 1 to 9 points more of the valence edge, in one made the lowest empty state another band's, and moved the d states' centre up by up to 0.4 eV and the anion's p down by up to 0.6 in the five where those were compared, while another choice of orbitals often changes a share by 10 to 60% of itself."}, "notes": ["Our DFT code projects the states on free atoms' orbitals, made orthogonal by Löwdin's method, and our own script averages over energy, so counts and shares are approximate.", "A shell's centre is the mean energy of the middle 80% of its filled states, over all its element's atoms, and its marks are the means around their 10% and 90% points. Its count includes its share of the bonds, so a formally empty shell has one too.", "What a shell has below the lowest energy that is counted, as in the 2s bands of N, O and F, is left out, so its count can be short.", "In our tests against measurement (in arXiv:1505.05245 and arXiv:2007.11150), r²SCAN put the d states of Zn and Cd 1.6 to 3.2 eV too high.", "Energies are from the valence-band top, and states are counted down to −12 eV, or −17 for Cd 4d and Ge 4s. A shell may have gaps between its marks, so its centre is a mean and needn't be a level. Weight in a distant band can pull a mark far out, and the centre too.", "The U lowers the filled states of the shell that it acts on and raises the empty ones, so these figures depend on its size.", "The shares of the highest filled and the lowest empty state are means over any states that are degenerate with them. Those within 0.3 eV can differ, since a flatter band nearby can outweigh that state.", "The remaining notes are on the crystal's structure and ground state.", "In our tests on oxides, the gap in r²SCAN with a U missed measured ones by 0.5 eV on average, and was about as often too wide as too narrow.", "r²SCAN+U can choose the wrong magnetic order, or give one to a crystal that really has none."], "caution": "Some of these results are doubtful; see the notes after them.", "values": {"filled_shells": {"Cd 4d": {"electrons_per_atom": 10.0, "centre_eV": -8.5, "lower_mark_eV": -9.0, "upper_mark_eV": -7.6}, "Fe 3d": {"electrons_per_atom": 6.2, "centre_eV": -4.31, "lower_mark_eV": -6.6, "upper_mark_eV": -1.3}, "Ge 4s": {"electrons_per_atom": 0.5, "centre_eV": -9.07, "lower_mark_eV": -9.7, "upper_mark_eV": -6.4}, "Ge 4p": {"electrons_per_atom": 1.0, "centre_eV": -6.1, "lower_mark_eV": -7.9, "upper_mark_eV": -4.0}, "O 2p": {"electrons_per_atom": 5.2, "centre_eV": -4.58, "lower_mark_eV": -7.7, "upper_mark_eV": -2.6}}, "shares_within_0.3_eV_of_the_valence_band_top_percent": {"O 2p": 32, "Fe 3d": 6, "Cd 4d": 1, "Ge 4p": 1, "the rest": 59}, "shares_within_0.3_eV_of_the_conduction_band_bottom_percent": {"O 2p": 15, "Fe 3d": 10, "Ge 4s": 5, "Ge 4p": 2, "the rest": 67}, "shares_of_the_highest_filled_state_percent": {"O 2p": 34, "Fe 3d": 5, "Cd 4d": 1, "Ge 4p": 1, "the rest": 59}, "shares_of_the_lowest_empty_state_percent": {"O 2p": 18, "Ge 4s": 7, "Fe 3d": 6, "the rest": 69}}, "structure": {"cell": {"a": 5.121, "b": 5.21, "c": 5.386, "alpha": 64.24, "beta": 65.43, "gamma": 61.68}, "sites": [["Cd", "1a", 0, 0, 0], ["Cd", "1a", 0.213, 0.2182, 0.2254], ["Fe", "1a", 0.8024, 0.6492, 0.8142], ["Ge", "1a", 0.5069, 0.4673, 0.5311], ["O", "1a", 0.1727, 0.4789, 0.4968], ["O", "1a", 0.4034, 0.6246, 0.8064], ["O", "1a", 0.6597, 0.7136, 0.2064], ["O", "1a", 0.7823, 0.1005, 0.6288]], "relaxed_in": "r²SCAN+U (U = 2.5 eV on Fe)", "starting_structure": "a calculated one from the Alexandria database"}, "ground_state": {"method": "r²SCAN+U", "program": "our DFT code", "energy_above_hull_meV_per_atom": 158, "magnetic_order": "antiferromagnetic"}, "notes_on_the_results": {"notes": ["The rest of the states lies in shells that aren't named, such as most elements' outer s, or in no orbital, as between the atoms. At the valence-band top and conduction-band bottom it is so large that the named shells are a poor description. Most metals' empty p shells aren't projected on, so their neighbours' counts and shares take in part of that weight.", "The remaining notes are on the crystal's structure and ground state.", "The electrons with a U may settle in several states, and this is the lowest that a search found in this cell."]}, "run_times": {"this_property": ["Our DFT code, r²SCAN+U single point with density of states (16 atoms, 108 k-points, 1,008-point k-mesh for the density of states, spin-polarised): 2.4 min on 16 vCPUs (AMD EPYC)."]}}